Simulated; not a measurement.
{"formula": "SrCuF4", "space_group": "Cmc2_1", "property": "band gap", "method": {"name": "HSE06, without phonons or spin–orbit coupling", "program": "dft", "known_error": "In our tests on 44 magnetic insulators of 3d metals, HSE06 missed the measured gap, mostly an edge of absorption, by 0.7 eV on average, and was usually too wide."}, "notes": ["Whether the gap is direct is judged in the zone of the magnetic cell, which is twice as large as the crystal's primitive cell and folds its bands.", "Excitations within a partly filled d shell can absorb light far below this gap.", "The remaining notes are on the crystal's structure and ground state.", "r²SCAN can choose the wrong magnetic order, or give one to a crystal that really has none."], "caution": "The crystal's structure or ground state is in some doubt; see the notes after the results.", "structure": {"cell": {"a": 3.912, "b": 14.409, "c": 5.801}, "sites": [["Sr", "4a", 0, 0.1611, 0], ["Cu", "4a", 0, 0.4172, 0.0581], ["F", "4a", 0, 0.0812, 0.5852], ["F", "4a", 0, 0.3053, 0.2346], ["F", "4a", 0, 0.3242, 0.7627], ["F", "4a", 0, 0.4635, 0.4361]], "relaxed_in": "r²SCAN", "starting_structure": "a calculated one from the Open Quantum Materials Database"}, "values": {"band_gap_eV": 4.66, "gap_type": "indirect", "least_direct_gap_eV": 4.7, "sizes_of_the_largest_moments_within_atomic_spheres_μB": {"Cu": 0.82}}, "ground_state": {"method": "r²SCAN", "program": "dft", "energy_above_hull_meV_per_atom": 42, "band_gap_eV": 1.3, "magnetic_order": "antiferromagnetic"}, "notes_on_the_results": {"notes": ["The remaining notes are on the crystal's structure and ground state.", "The crystal's relaxation moved far from the starting structure.", "The crystal lies 42 meV per atom above another structure of this formula, a measured one (COD 1534089) in space group I4/mcm."]}, "run_times": {"this_property": ["HSE06 single point with band energies (24 atoms, 24 k-points, bands at 4 k-points, spin-polarised): 71 s on 16 vCPUs (AMD EPYC)."]}}